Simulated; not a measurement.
{"formula": "RuAl", "space_group": "Pm-3m", "property": "relaxed structure and ground state", "method": {"name": "r²SCAN", "program": "ABINIT 10.8.3", "in_general": "The crystal is relaxed with density functional theory in ABINIT, a plane-wave PAW code, using r²SCAN, a meta-GGA functional, with spin. DFT starts from a learned potential's guess (PET-MAD or PET-OMat) where that lies near the starting structure, and from the starting structure too where the guess goes far. A few collinear magnetic orders are tried wherever a moment survives, and the relaxation keeps the starting symmetry unless such an order lowers it. All this is at 0 K, for perfectly ordered crystals, without zero-point energy, spin–orbit coupling, a Hubbard U or long-range dispersion forces. ABINIT's PAW files are the JTH set, which was made with PBE."}, "values": {"volume_Å3_per_atom": 13.32, "density_g_per_cm3": 7.98, "formation_energy_eV_per_atom": -0.71, "band_gap_eV": 0.0, "magnetic_order": "none"}, "structure": {"cell": {"a": 2.986}, "sites": [["Ru", "1a", 0, 0, 0], ["Al", "1b", 0.5, 0.5, 0.5]], "relaxed_in": "r²SCAN", "starting_structure": "a measured one from the Crystallography Open Database", "before_relaxation": {"space_group": "Pm-3m", "cell": {"a": 2.992}, "sites": [["Ru", "1a", 0, 0, 0], ["Al", "1b", 0.5, 0.5, 0.5]]}}, "measured": ["Measured at an unlisted temperature: a = 2.992 Å (Acta Metallurgica 41, 863, 1993; COD 1527371). The relaxed volume is 0.6% smaller."], "notes_on_the_results": {"notes": ["Relaxed RuAl: space group Pm-3m, 2 atoms in the primitive cell, 13.32 Å³ per atom, 7.98 g/cm³", "Neighbours: Ru has 8 Al at 2.59 Å and 6 Ru at 2.99 Å. Al has 8 Ru at 2.59 Å and 6 Al at 2.99 Å.", "Formation energy: −0.710 eV per atom, from hcp Ru (space group P6_3/mmc) and fcc Al (space group Fm-3m).", "Magnetism: no moments. No lower state came from starting with parallel or opposed spins. The first, coarse run had moments, which died in the relaxation.", "Band gap (r²SCAN): none, so it is a metal. The density of states at the Fermi level, averaged over about 0.1 eV, is 0.78 per eV per atom."]}, "run_times": {"this_calculation": ["ABINIT, r²SCAN single point, 7 runs (light settings): from 23 s (2 atoms, 1,458 k-points) to 3.3 min (4 atoms, 1,024 k-points, spin-polarised) on 16 vCPUs, summing to 9.6 min.", "The learned potential PET-OMat, finite-difference Hessian to precondition DFT's relaxation, 3 runs (2 atoms): 7 to 8 s each on 4 vCPUs (Intel Xeon), summing to 23 s.", "ABINIT, r²SCAN relaxation, 3 runs (2 atoms, 2 steps): from 68 s (4,394 k-points) to 1.8 min (2,048 k-points, spin-polarised) on 16 vCPUs, summing to 4.5 min.", "ABINIT, r²SCAN single point with band energies (2 atoms, 1,458 k-points, bands at 146 k-points): 31 s on 16 vCPUs (AMD EPYC).", "Together these used 3.9 vCPU-hours."]}}